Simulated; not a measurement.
{"formula": "Sc2PtSn", "space_group": "P4/mmm", "property": "plasma frequency and Fermi velocity", "method": {"name": "r²SCAN", "program": "The DFT code and BoltzTraP2 26.3.1", "known_error": "In our tests on 28 metals, its plasma frequencies missed the measured ones by 13% in the median and were mostly too high, most of all in the magnets Fe and FeSn, at 1.7 and 2.6 times the measured."}, "notes": ["BoltzTraP2 interpolated the bands from 594 irreducible k-points. The sums over the Fermi surface are at 300 K, without spin–orbit coupling. The plasma frequency is Drude's, unscreened. All electrons are taken to have one mean free path λ, which isn't calculated. Correlations that make electrons heavier are left out."], "caution": "The crystal's structure or ground state is in some doubt; see the notes after the results.", "values": {"plasma_frequency_eV": 4.58, "rms_fermi_velocity_1e5_m_per_s": 6.11, "resistivity_times_mean_free_path_1e-16_ohm_m2": 14.8, "lowest_plasma_frequency_eV": 4.53, "highest_plasma_frequency_eV": 4.61, "resistivity_times_mean_free_path_along_best_axis_1e-16_ohm_m2": 14.5, "resistivity_times_mean_free_path_along_worst_axis_1e-16_ohm_m2": 15.0}, "structure": {"cell": {"a": 3.292, "c": 7.489}, "sites": [["Sc", "2g", 0, 0, 0.2171], ["Pt", "1c", 0.5, 0.5, 0], ["Sn", "1d", 0.5, 0.5, 0.5]], "relaxed_in": "r²SCAN", "starting_structure": "a calculated one from the Alexandria database"}, "ground_state": {"method": "r²SCAN", "program": "dft", "energy_above_hull_meV_per_atom": 117, "magnetic_order": "none"}, "notes_on_the_results": {"notes": ["The plasma frequency is 4.61 eV in the ab plane and 4.53 along c, with a root mean square of 4.58. On their own k-mesh, these sums have 0.44 states per eV and atom at the Fermi level.", "The resistivity times λ is 15.0 × 10⁻¹⁶ Ω m² in the ab plane and 14.5 along c, with a harmonic mean of 14.8.", "The remaining notes are on the crystal's structure and ground state.", "The crystal lies 117 meV per atom above another structure of this formula, one from Alexandria in space group P2_1/m."]}, "run_times": {"this_property": ["r²SCAN single point with band energies, 5 runs (4 atoms, 576 k-points): from 18 s (bands at 594 k-points) to 25 s (bands at 105 k-points) on 4 vCPUs (Intel Xeon), summing to 1.8 min.", "BoltzTraP2, band interpolation and Boltzmann transport, 3 runs (4 atoms, 4 bands): from 7 s (228 irreducible k-points) to 9 s (594 irreducible k-points) on 4 vCPUs (AMD EPYC), summing to 24 s.", "Together these used 8.9 vCPU-minutes."]}}